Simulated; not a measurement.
{"property": "binding of a point defect to a dislocation", "host": "ZnS", "host_structure": "zinc-blende", "dislocation": "30° Shockley partial", "burgers_vector": "1/6⟨112⟩, 2.20 Å long", "line": "⟨110⟩", "glide_plane": "{111}", "core": "Zn core", "form": "glide set, unreconstructed", "defect": "Hg in place of Zn", "series": ["Substitutes for Zn, and its vacancy, at the 30° Shockley partial (Zn core) in ZnS, by defect", "Hg in place of Zn at the dislocations of ZnS, by dislocation"], "definition": "The defect's energy in the perfect crystal less that at its best place found at the core, each over the same cell without it, so that a positive value means attraction. The defect is defined by the atoms added and removed, and may take any shape. The main value has the Fermi level at the middle of each method's own gap, and on each side the charge that HSE06 makes stable there, among those found. The cores' own bands keep their filling.", "cell": "A periodic cell of 576 atoms, 15.2 Å long along the line, has two straight dislocations of opposite sign, joined by a ribbon of intrinsic stacking fault. Each lies 18 Å from the nearest other, and the cell was strained to cancel its mean stress, except along the line. The two cores are chemically unlike, and can carry opposite charges, which shifts each one's electrostatic potential. One dislocation takes the defect.", "method": "Plane-wave PAW DFT in our DFT code, at 0 K, with no vibrations or spin–orbit coupling. Every run has a cutoff of 330 eV (the middle of its fade, and below the program's default for many elements) and Gaussian smearing of 0.01 eV. r²SCAN relaxed the structures, at its own lattice. The values in HSE06 and a dielectric-dependent r²SCAN hybrid (18.4% exact exchange, which is 1/ε∞ in r²SCAN) are single points on those. Each supercell's energy follows our DFT code's search for lower electronic states, magnetic ones included. The reference is a perfect supercell of 576 atoms with the same length along the line. Forces are under 0.02 eV/Å, at the k-point (¼, ¼, ¼). Charged cells have Kumagai and Oba's correction, with r²SCAN's static permittivity (a mean of 8.5), and the two cells are aligned by the potential at the atoms farthest from the cores. A charge counts only where our own test finds its carriers bound to the defect, and not spread through the cell or along a core. A carrier that only a hybrid's own relaxation would trap is missed.", "search": "At the core the learned potential PET-MAD made 56 relaxations, from unlike sites and from random leaps. At each charge of the main search another learned potential relaxed 36 starts. DFT relaxed 18 structures: the lowest of those and some sites picked for their strain or bonding, and at other charges its own lowest and some with a bond opened. The perfect crystal was searched likewise, with 7 in DFT.", "known_errors": "This kind of calculation missed its small check against measurements. In Si, r²SCAN binds neutral O 44% and neutral B 90% more strongly than measured, and neutral Au 53% more weakly, though measurements average over sites. A weaker check of sites, mostly against images of nitride alloys, passed with 9 of 10: in eight cases in GaN, AlN and diamond (four from one experiment) r²SCAN puts the solute on the observed side of the core, as its size alone would, and in GaN it picks the dislocation that gathers more Al, but not the one that gathers more Mg. Binding energies in other hosts, and the charge levels, are unchecked. In 15 repeats, a cell with 1.8 times the atoms changed r²SCAN's binding by 0.025 eV (3%) on average, and by up to 0.08 eV (20%) for a charged dopant in GaAs. In 5, a longer line changed it by 0.016 eV (1%) on average. In 29 random cases, two searches from different seeds, one twice as wide and neither with exchanges of atoms, gave main values within 0.05 eV in 25. For a vacancy and an interstitial in SiC they differed by 0.6 and 0.7 eV (19 and 66%). In 6 cases the energy at some charge differed by over 0.1 eV, so the other charges and the levels are less sure. On 67 bindings in 14 semiconductors, r²SCAN in VASP differed by 0.024 eV (2%) on average, and at most by 0.18 eV (43%), for Cu in InP. That leaves out five in which VASP ended in another spin state, and those in which it gave no value. In 58 tests of r²SCAN, PBEsol and RPBE on small cells, these settings gave forces within 0.5% of those at 600 eV with the default cores.", "charge": {"at_the_core": 0, "in_the_perfect_crystal": 0}, "binding_energy_eV": {"r²SCAN": 0.3, "HSE06": 0.28, "dielectric-dependent r²SCAN hybrid": 0.29}, "by_charge": {"+2": {"r²SCAN at the core": "changes the other dislocation's bonds, probably by passing carriers to it", "r²SCAN in the perfect crystal": "leaves holes in a band"}, "0": {"r²SCAN at the core": "3 S at 2.42–2.48 Å, 0.0 μB", "r²SCAN in the perfect crystal": "4 S at 2.52 Å, 0.0 μB", "binding_eV": {"r²SCAN": 0.3, "HSE06": 0.28}}, "−1": {"r²SCAN at the core": "3 S + 1 Zn at 2.52–2.66 Å, 1.0 μB", "r²SCAN in the perfect crystal": "leaves electrons in a band"}, "−2": {"r²SCAN at the core": "2 Zn + 3 S at 2.60–2.78 Å, 0.0 μB", "r²SCAN in the perfect crystal": "3 S + 3 Zn at 2.75–2.78 Å, 0.0 μB, and metastable, as freeing carriers to a band gains 1.03 eV"}}, "charge_levels": {"about": "Transitions between the charges that count, in eV above the perfect crystal's valence edge, so with no shallow, hydrogen-like ones. HSE06 has only the charges that r²SCAN makes stable, or nearly so, in or near its gap, at the core or in the crystal. The core's are given only within the window in which the clean core stays neutral, as judged by the clean array's bands and by opening or forming a bond to trap two carriers, with like trials of one.", "r²SCAN": {"crystal's_gap": 2.71, "in_the_perfect_crystal": "none found", "window": [0.99, 1.88], "at_the_core": {"0/−2": 1.54}, "binding_eV_with_the_Fermi_level_at_the_window's_ends": [0.3]}, "HSE06": {"crystal's_gap": 3.38, "in_the_perfect_crystal": "none found", "window": [1.05, 2.42], "at_the_core": {"0/−2": 2.09}, "binding_eV_with_the_Fermi_level_at_the_window's_ends": [0.28]}}, "by_place": {"about": "r²SCAN's binding at each unlike place that it relaxed, with the charge 0 there and in the perfect crystal.", "columns": ["x from the core's middle (Å)", "y", "the clean site's volume (% over the crystal's)", "nearest atoms", "binding (eV)"], "rows": [[0.1, 0.0, 14.1, "3 S at 2.42–2.48 Å", 0.3], [1.8, -3.4, 4.0, "4 S at 2.50–2.63 Å", 0.16], [-3.0, 0.0, -0.9, "4 S at 2.48–2.59 Å", 0.1], [-9.3, -9.4, 0.0, "4 S at 2.52–2.53 Å", 0.0, "between the dislocations"], [2.4, 3.2, -2.2, "4 S at 2.46–2.59 Å", -0.07]]}, "structures_in_r²SCAN": {"about": "Of the main states. Atoms are given in Å from the guest, with z along the line, and at the core y normal to {111}. The crystal's nearest neighbours are 2.33 Å apart. A Löwdin charge depends on its basis, and suits only a comparison of the two places.", "clean_core": {"period_ang": 3.81, "in_7.62_ang_of_line": {"rings_of_3_4_5_or_7_atoms": {}, "atoms_without_their_four_usual_neighbours": {"Zn bonded to 3 S": 2}}, "shortest_and_longest_bonds_ang": {"Zn–S": [2.24, 2.41]}, "least_and_greatest_bond_angle_deg": [95, 126]}, "at_the_core": {"ang_from_the_core's_middle": 0.1, "side": "level with its middle", "clean_site's_Voronoi_volume_percent_over_the_crystal's": 14.1, "clean_site's_neighbours": {"S": 3}, "nearest_atoms": "3 S at 2.42–2.48 Å", "ang_off_its_site": 0.1, "host_atoms_that_moved_over_0.3_bonds": 0, "Lowdin_charge_e": 1.08, "moment_added_to_the_cell_muB": 0.0, "atoms": ["Hg 0.00 0.00 0.00", "S -2.14 -0.99 0.52", "S 2.13 -1.01 -0.52", "S -0.01 2.48 0.04", "Zn 3.15 -0.10 1.44", "Zn -3.17 -0.08 -1.45", "Zn -0.01 0.11 3.80", "Zn -0.01 0.11 -3.80", "Zn 2.22 3.10 -0.20", "Zn -1.73 -3.33 0.78", "Zn -1.16 3.14 -1.87", "Zn 1.77 -3.36 -0.78", "Zn -1.15 3.15 1.96", "S 1.92 -0.93 3.29", "S -1.94 -0.91 -3.29", "Zn 3.14 -0.09 -2.43", "Zn -3.16 -0.08 2.43", "S -0.50 -3.96 -1.08"]}, "in_the_perfect_crystal": {"nearest_atoms": "4 S at 2.52 Å", "ang_off_its_site": 0.0, "host_atoms_that_moved_over_0.3_bonds": 0, "Lowdin_charge_e": 1.16, "moment_added_to_the_cell_muB": 0.0, "relaxation_volume_from_the_cell's_pressure_ang3": 11.1, "atoms": ["Hg 0.00 0.00 0.00", "S 1.19 -0.84 -2.05", "S 1.19 -0.84 2.05", "S -2.38 -0.84 0.00", "S 0.00 2.52 0.00", "Zn 0.00 0.00 -3.85", "Zn 0.00 0.00 3.86", "Zn -3.35 0.00 -1.93", "Zn -2.23 -3.16 0.00", "Zn -1.11 3.16 -1.93", "Zn -3.35 0.00 1.93", "Zn -1.11 3.16 1.93", "Zn 2.24 3.15 0.00", "Zn 1.12 -3.16 -1.93", "Zn 3.35 0.00 -1.93", "Zn 1.12 -3.16 1.93", "Zn 3.35 0.00 1.93"]}}, "run_times": ["r²SCAN relaxation of the host alone in the dipole's cell, with a search for lower electronic states, in our DFT code (576 atoms): 43 s on one H100.", "a search of a defect's sites and shapes, with the learned potential PET-MAD, 2 runs (576 atoms): 208 to 401 s each on 16 vCPUs (AMD EPYC 9755).", "r²SCAN relaxation of the defect in the dipole's cell, with a search for lower electronic states, in our DFT code, 18 runs (576 atoms): 39 to 377 s each on one H100.", "relaxations with a learned potential, and not DFT, 8 runs (576 atoms): 2 to 10 s each on one shared H100.", "r²SCAN relaxation of the host after the guest has left, in the dipole's cell, with a search for lower electronic states, in our DFT code, 5 runs (576 atoms): 46 to 71 s each on one H100.", "HSE06 single point of the defect in the dipole's cell, with a search for lower electronic states, in our DFT code, 4 runs (576 atoms): 89 to 92 s each on one H100.", "HSE06 single point of the host alone in the dipole's cell, with a search for lower electronic states, in our DFT code (576 atoms): 93 s on one H100.", "r²SCAN relaxation of carriers that the clean core traps, in the dipole's cell, with a search for lower electronic states, in our DFT code, 6 runs (576 atoms): 62 to 359 s each on one H100.", "HSE06 single point of carriers that the clean core traps, in the dipole's cell, with a search for lower electronic states, in our DFT code, 3 runs (576 atoms): 88 to 90 s each on one H100.", "dielectric-dependent r²SCAN hybrid single point of the defect in the dipole's cell, with a search for lower electronic states, in our DFT code (576 atoms): 124 s on one H100.", "dielectric-dependent r²SCAN hybrid single point of the host alone in the dipole's cell, with a search for lower electronic states, in our DFT code (576 atoms): 127 s on one H100.", "r²SCAN relaxation of the host alone in the perfect supercell, with a search for lower electronic states, in our DFT code (576 atoms): 36 s on one H100.", "r²SCAN relaxation of the defect in the perfect supercell, with a search for lower electronic states, in our DFT code, 7 runs (576 atoms): 40 to 79 s each on one H100.", "HSE06 single point of the defect in the perfect supercell, with a search for lower electronic states, in our DFT code, 2 runs (576 atoms): 88 to 94 s each on one H100.", "HSE06 single point of the host alone in the perfect supercell, with a search for lower electronic states, in our DFT code (576 atoms): 92 s on one H100.", "dielectric-dependent r²SCAN hybrid single point of the defect in the perfect supercell, with a search for lower electronic states, in our DFT code (576 atoms): 127 s on one H100.", "dielectric-dependent r²SCAN hybrid single point of the host alone in the perfect supercell, with a search for lower electronic states, in our DFT code (576 atoms): 130 s on one H100."]}